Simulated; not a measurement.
{"formula": "Mg7SBr12", "space_group": "R-3", "property": "refractive index and optical absorption", "method": {"name": "r²SCAN+rVV10 by independent particles, moved to HSE06's gap, without excitons, local fields, phonons or spin–orbit coupling", "program": "dft", "known_error": "In our tests on 54 crystals with direct gaps over 1.2 eV, it missed the refractive index measured below the gap by 3% on average, while Abbe numbers were about a quarter too high, and absorption near the edge was often only half the measured."}, "notes": ["The remaining notes are on the crystal's structure and ground state.", "The gap of a halide in r²SCAN+rVV10 is typically 25 to 35% too narrow, by our tests."], "caution": "Some of these results are doubtful; see the notes after them.", "structure": {"cell": {"a": 13.708, "c": 9.335}, "sites": [["Mg", "3a", 0, 0, 0], ["Mg", "18f", 0.0507, 0.1771, 0.3359], ["S", "3b", 0, 0, 0.5], ["Br", "18f", 0.028, 0.5863, 0.1617], ["Br", "18f", 0.0527, 0.1754, 0.8301]], "relaxed_in": "r²SCAN+rVV10", "starting_structure": "a calculated one from the Alexandria database"}, "values": {"refractive_index_at_long_wavelengths": 1.89, "electronic_permittivity": 3.58, "refractive_index_at_589_nm": 1.93, "birefringence_at_long_wavelengths": 0.004, "birefringence_at_589_nm": 0.004, "abbe_number": 34, "onset_of_direct_absorption_at_1_per_μm_eV": 5.17, "onset_above_band_gap_eV": 0.05, "onset_of_direct_absorption_at_10_per_μm_eV": 6.06, "direct_absorption_at_589_nm_per_μm": 0, "efficiency_of_an_ideal_solar_cell_0.5_μm_thick_by_direct_absorption_percent": 0.0}, "ground_state": {"method": "r²SCAN+rVV10", "program": "dft", "energy_above_hull_meV_per_atom": 42, "magnetic_order": "none"}, "notes_on_the_results": {"notes": ["Every transition is moved up by 0.41 eV, which makes the least direct gap 5.14 eV, as in HSE06. The band gap in HSE06 is 5.12 eV, and without phonons nothing is absorbed between the two.", "The transition across r²SCAN+rVV10's least direct gap, at Γ, is allowed: its Kane energy 2|p|²/m is 6.74 eV, as a mean over polarisations (10 across c and 0.00 along c). That is summed over the 2 transitions within about 0.03 eV of the lowest. Another strong transition lies only 0.03 eV higher, and isn't counted.", "The polarisations' onsets lie close together: their spread, from where one reaches 1 per μm to where all do, is 0.04 eV.", "Up to 12 eV, the mean ε₂, smoothed by 0.1 eV, has a peak of 6.9 at 9.2 eV.", "Spin–orbit coupling, which is left out, narrows the least direct gap by 0.17 eV, and may move the onsets by as much.", "The onsets share the error of HSE06's gap. In our tests on crystals other than halides to which it gave 4 to 6 eV, HSE06 missed 14 measured band gaps by 0.4 eV on average, nearly always too narrow, and 28 edges of absorption by as much, either way."]}, "run_times": {"this_property": ["HSE06 single point with band energies (20 atoms, 3×3×3 k-mesh, bands at 5 k-points): 44 s on 16 vCPUs (Intel Xeon).", "r²SCAN+rVV10 single point with independent-particle optics (20 atoms, 32 k-points, 172 bands, k·p interpolation between the k-points): 81 s on 4 vCPUs (Intel Xeon).", "r²SCAN+rVV10 single point with independent-particle optics (20 atoms, 32 k-points, 1 k-point for the optics, 52 empty bands): 85 s on 4 vCPUs (Intel Xeon).", "Together these used 23 vCPU-minutes."]}}